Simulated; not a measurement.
{"material": "amorphous Si₆₉Ca₂₂Al₉ oxynitride with 62% N", "family": "silicate glasses and oxynitrides", "design": {"base": "Si", "second": "Ca", "second_percent": 22, "third": "Al", "third_percent": 9, "fourth": null, "fourth_percent": 0, "nitrogen": 62}, "nominal_atomic_percent": {"Al": 3.87, "Ca": 9.46, "N": 35.33, "O": 21.65, "Si": 29.68}, "method": "One cell of this glass, which learned potentials quenched from the melt and DFT then relaxed. One cell's values scatter about the glass's. Springs kept the hot anions from pairing. So fast a quench leaves more disorder than a real glass has, and the composition may really crystallise or unmix. VASP then calculated the cells in r²SCAN+rVV10 at one k-point, without spin. A cell counts as relaxed if no force is over 0.15 eV/Å. A learned potential proposes how the ions follow a strain or a field, and directions in which it slides are pinned. That can leave one cell's modulus a fifth too high. The moduli are Voigt's averages, an upper bound. Neighbours are counted within 1.32 times the cation's usual distance to its three nearest anions, and their means are over the cations. The mean bond length averages each kind of bond's median. The formation energy is from the elements' crystals and molecules, whose runs had their own cutoff and k-meshes, with no correction. The electrons' responses are plain r²SCAN's. The spectrum is of independent electrons on a finer mesh, with the empty bands raised by HSE06's shift. Tauc's line is fitted where α is 30,000 to 200,000 per cm, and no gap is given where it ends well below the cells' lowest transitions. The index is at 633 nm, from ε∞ in a finite field, with that spectrum's dispersion.", "check_against_measurements": {"summary": "Against measurements on dense films and bulk glasses of oxides and oxynitrides, this method's mean error, and its root-mean-square error in a change, were: density 1% low and 5% (45 cases); Young's modulus 18% low and 21% (29 cases); index 1% high and 3% (34 cases); dielectric constant κ 3% low and 37% (76 cases); Tauc gap 13% low and 23% (31 cases, and 1 with no value). Over amorphous materials of all sorts, they were 1% high and 2% for 50 bond lengths, and 1% high and 13% for 53 coordination numbers. No formation energy or thermal conductivity was compared.", "properties": {"density": {"bar": "met", "least_change_taken_as_resolved": "12%"}, "Young's modulus": {"bar": "missed, with an error in a change of 21% (23% among films), against a bar of 11% and 64% for predicting no change", "least_change_taken_as_resolved": "26%"}, "refractive index": {"bar": "missed, with an error in a change of 4.1% among films, against a bar of 3.5% and 19% for predicting no change", "least_change_taken_as_resolved": "7%"}, "dielectric constant κ": {"bar": "missed, with an error in a change of 37% (45% among films), against a bar of 15% and 90% for predicting no change", "least_change_taken_as_resolved": "45%"}, "Tauc gap": {"bar": "missed, with an error in a change of 23%, against a bar of 9% and 39% for predicting no change", "least_change_taken_as_resolved": "26%"}, "mean bond length": {"bar": "missed, with an error in a change of 2.7% among films, against a bar of 2% and 22% for predicting no change", "least_change_taken_as_resolved": "4%"}, "mean coordination number": {"bar": "missed, with an error in a change of 13% (15% among films), against a bar of 10% and 69% for predicting no change", "least_change_taken_as_resolved": "17%"}}}, "atoms_in_the_cell": {"Al": 4, "Ca": 10, "N": 36, "O": 22, "Si": 30}, "density_g_per_cm3": 2.973, "youngs_modulus_gpa": 143.898, "mean_coordination": 4.5, "mean_bond_length_angstrom": 1.967, "formation_energy_ev_per_atom": -1.893, "static_dielectric_constant": 9.637, "refractive_index": 1.905, "tauc_gap_ev": 4.26, "bulk_modulus_gpa": 98.816, "shear_modulus_gpa": 57.225, "electronic_dielectric_constant": 3.528, "hse06_gap_between_levels_at_gamma_ev": 3.997, "failures": [], "structure_from_the_learned_potential": {"cubic_cell_side_angstrom": 10.729, "positions_angstrom": {"Al": [[6.29, 6.747, 1.11], [9.028, 2.869, 3.54], [2.594, 3.764, 7.152], [2.333, 1.465, 2.228]], "Ca": [[5.182, 1.019, 7.905], [9.474, 4.926, 10.419], [0.238, 10.201, 4.162], [4.446, 6.437, 9.073], [0.615, 1.54, 9.23], [9.718, 5.966, 4.613], [0.984, 4.101, 2.461], [5.79, 6.497, 3.987], [8.956, 8.163, 1.519], [10.305, 9.045, 8.749]], "N": [[9.332, 3.277, 7.23], [2.66, 10.409, 5.589], [7.541, 3.676, 0.122], [0.708, 1.946, 1.311], [3.877, 9.547, 0.297], [3.749, 2.685, 1.58], [4.997, 3.734, 4.044], [2.009, 10.202, 2.215], [2.623, 1.944, 4.093], [8.441, 9.288, 10.11], [3.378, 10.022, 8.337], [9.318, 9.465, 5.949], [7.387, 2.39, 4.029], [2.125, 7.667, 9.584], [1.075, 5.442, 0.277], [4.854, 9.222, 6.083], [6.038, 7.86, 10.366], [3.751, 2.36, 6.462], [5.783, 5.065, 1.847], [0.062, 6.762, 7.391], [7.598, 1.028, 6.377], [2.368, 2.932, 9.694], [1.254, 2.491, 6.705], [6.557, 10.239, 1.225], [8.726, 6.863, 9.259], [2.203, 5.207, 8.351], [7.287, 10.139, 3.978], [5.33, 6.454, 6.526], [3.588, 7.085, 4.337], [2.765, 7.589, 6.957], [6.62, 3.731, 6.314], [6.193, 4.975, 8.736], [2.827, 7.484, 1.718], [4.54, 9.603, 3.133], [1.215, 10.178, 10.16], [5.193, 0.958, 4.751]], "O": [[6.518, 7.945, 2.437], [6.81, 8.37, 7.904], [2.97, 4.979, 5.927], [9.523, 1.297, 3.039], [7.978, 6.125, 1.175], [8.97, 4.078, 2.245], [10.275, 3.595, 4.621], [9.206, 8.086, 3.728], [5.11, 2.649, 9.857], [6.261, 10.635, 9.648], [8.793, 1.104, 0.342], [7.118, 2.376, 8.552], [0.438, 8.088, 0.929], [8.085, 5.948, 6.766], [3.093, 5.001, 2.646], [3.721, 4.82, 10.584], [7.101, 7.92, 5.302], [10.164, 10.179, 1.653], [9.783, 0.351, 8.075], [10.132, 1.18, 5.57], [0.987, 6.197, 3.446], [7.485, 5.08, 4.165]], "Si": [[4.285, 10.219, 4.754], [4.207, 2.404, 4.78], [3.765, 3.092, 10.645], [9.245, 6.415, 7.775], [1.659, 6.787, 8.03], [6.03, 8.068, 6.519], [2.352, 1.493, 5.798], [4.436, 4.074, 2.429], [7.505, 8.055, 9.396], [10.429, 2.752, 6.085], [9.164, 0.261, 6.604], [5.532, 9.54, 10.703], [6.505, 5.233, 7.132], [2.143, 4.615, 9.931], [2.671, 9.421, 9.713], [7.488, 4.532, 1.528], [6.915, 0.932, 4.749], [6.239, 9.566, 2.732], [7.778, 2.655, 7.087], [6.511, 3.535, 9.574], [3.27, 9.267, 6.863], [3.564, 6.458, 5.867], [7.687, 10.679, 10.677], [3.349, 9.161, 1.938], [2.565, 6.505, 3.172], [1.65, 7.047, 0.449], [8.293, 8.932, 4.765], [6.647, 3.776, 4.603], [10.0, 1.13, 1.523], [0.861, 9.741, 1.0]]}}, "structure_relaxed_by_dft": {"cubic_cell_side_angstrom": 10.723, "positions_angstrom": {"Al": [[6.281, 6.748, 1.104], [9.034, 2.882, 3.546], [2.586, 3.768, 7.132], [2.331, 1.461, 2.235]], "Ca": [[5.2, 1.023, 7.89], [9.475, 4.933, 10.414], [0.194, 10.201, 4.142], [4.446, 6.431, 9.057], [0.573, 1.564, 9.279], [9.744, 5.979, 4.616], [0.973, 4.103, 2.433], [5.793, 6.477, 3.978], [8.958, 8.148, 1.517], [10.297, 9.021, 8.766]], "N": [[9.332, 3.268, 7.243], [2.674, 10.415, 5.604], [7.55, 3.669, 0.13], [0.711, 1.935, 1.299], [3.866, 9.552, 0.306], [3.744, 2.682, 1.582], [5.003, 3.735, 4.039], [1.998, 10.196, 2.222], [2.632, 1.939, 4.094], [8.429, 9.279, 10.105], [3.399, 10.011, 8.34], [9.304, 9.444, 5.959], [7.393, 2.387, 4.03], [2.125, 7.663, 9.57], [1.079, 5.44, 0.27], [4.854, 9.216, 6.081], [6.021, 7.858, 10.357], [3.744, 2.379, 6.457], [5.791, 5.064, 1.849], [0.055, 6.758, 7.369], [7.597, 1.019, 6.385], [2.36, 2.93, 9.698], [1.252, 2.482, 6.713], [6.546, 10.242, 1.221], [8.716, 6.861, 9.249], [2.207, 5.208, 8.337], [7.289, 10.132, 3.978], [5.315, 6.441, 6.516], [3.589, 7.081, 4.323], [2.76, 7.589, 6.947], [6.618, 3.72, 6.312], [6.189, 4.971, 8.738], [2.823, 7.48, 1.712], [4.536, 9.606, 3.134], [1.217, 10.18, 10.157], [5.201, 0.964, 4.752]], "O": [[6.504, 7.94, 2.433], [6.799, 8.355, 7.894], [2.94, 4.985, 5.905], [9.536, 1.309, 3.047], [7.975, 6.129, 1.154], [8.982, 4.088, 2.244], [10.279, 3.591, 4.633], [9.216, 8.084, 3.724], [5.109, 2.643, 9.857], [6.251, 10.634, 9.635], [8.783, 1.107, 0.342], [7.113, 2.372, 8.552], [0.434, 8.089, 0.918], [8.063, 5.941, 6.762], [3.094, 4.993, 2.635], [3.724, 4.816, 10.566], [7.095, 7.901, 5.286], [10.144, 10.174, 1.656], [9.802, 0.334, 8.079], [10.128, 1.167, 5.578], [0.987, 6.184, 3.432], [7.501, 5.07, 4.155]], "Si": [[4.287, 10.221, 4.755], [4.211, 2.409, 4.78], [3.761, 3.082, 10.644], [9.231, 6.412, 7.763], [1.651, 6.787, 8.017], [6.022, 8.052, 6.507], [2.351, 1.494, 5.799], [4.443, 4.069, 2.423], [7.49, 8.049, 9.389], [10.426, 2.741, 6.095], [9.16, 0.246, 6.614], [5.516, 9.538, 10.693], [6.495, 5.223, 7.129], [2.145, 4.611, 9.915], [2.673, 9.421, 9.708], [7.49, 4.54, 1.529], [6.922, 0.932, 4.751], [6.237, 9.567, 2.729], [7.777, 2.65, 7.088], [6.511, 3.53, 9.579], [3.274, 9.264, 6.864], [3.552, 6.458, 5.855], [7.674, 10.672, 10.67], [3.341, 9.157, 1.946], [2.569, 6.495, 3.157], [1.65, 7.045, 0.442], [8.287, 8.918, 4.762], [6.652, 3.77, 4.603], [9.985, 1.134, 1.521], [0.854, 9.744, 1.002]]}}, "run_times": ["melt and quench on the learned potential PET-MAD-S 1.6 (with VASP's single points, to correct its pressure), 6 runs (100 to 103 atoms): 6,714 to 6,838 s each on 4 vCPUs (AMD EPYC).", "r²SCAN+rVV10 relaxation in VASP, 6 runs (100 to 103 atoms): 197 to 444 s each on 16 vCPUs (AMD EPYC, Intel Xeon).", "r²SCAN response to a field in VASP, 4 runs (100 to 103 atoms): 887 to 1,720 s each on 16 vCPUs (AMD EPYC, Intel Xeon).", "r²SCAN+rVV10 force constants in VASP, 4 runs (100 to 103 atoms): 530 to 609 s each on 16 vCPUs (AMD EPYC, Intel Xeon).", "r²SCAN+rVV10 elastic constants in VASP, 6 runs (100 to 103 atoms): 636 to 1,158 s each on 16 vCPUs (AMD EPYC, Intel Xeon).", "HSE06 levels in VASP, 4 runs (100 to 103 atoms): 143 to 182 s each on 16 vCPUs (AMD EPYC, Intel Xeon).", "r²SCAN optical spectrum in VASP, 4 runs (100 to 103 atoms): 418 to 652 s each on 16 vCPUs (AMD EPYC, Intel Xeon)."]}